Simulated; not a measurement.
{"material": "amorphous B₅₄Si₄₆ oxide", "family": "silicate glasses and oxynitrides", "design": {"base": "B", "second": "Si", "second_percent": 46, "third": null, "third_percent": 0, "fourth": null, "fourth_percent": 0, "nitrogen": 0}, "nominal_atomic_percent": {"B": 19.78, "O": 63.37, "Si": 16.85}, "method": "One cell of this glass, which learned potentials quenched from the melt and DFT then relaxed. One cell's values scatter about the glass's. Springs kept the hot anions from pairing. So fast a quench leaves more disorder than a real glass has, and the composition may really crystallise or unmix. VASP then calculated the cells in r²SCAN+rVV10 at one k-point, without spin. A cell counts as relaxed if no force is over 0.15 eV/Å. A learned potential proposes how the ions follow a strain or a field, and directions in which it slides are pinned. That can leave one cell's modulus a fifth too high. The moduli are Voigt's averages, an upper bound. Neighbours are counted within 1.32 times the cation's usual distance to its three nearest anions, and their means are over the cations. The mean bond length averages each kind of bond's median. The formation energy is from the elements' crystals and molecules, whose runs had their own cutoff and k-meshes, with no correction. The electrons' responses are plain r²SCAN's. The spectrum is of independent electrons on a finer mesh, with the empty bands raised by HSE06's shift. Tauc's line is fitted where α is 30,000 to 200,000 per cm, and no gap is given where it ends well below the cells' lowest transitions. The index is at 633 nm, from ε∞ in a finite field, with that spectrum's dispersion.", "check_against_measurements": {"summary": "Against measurements on dense films and bulk glasses of oxides and oxynitrides, this method's mean error, and its root-mean-square error in a change, were: density 1% low and 5% (45 cases); Young's modulus 18% low and 21% (29 cases); index 1% high and 3% (34 cases); dielectric constant κ 3% low and 37% (76 cases); Tauc gap 13% low and 23% (31 cases, and 1 with no value). Over amorphous materials of all sorts, they were 1% high and 2% for 50 bond lengths, and 1% high and 13% for 53 coordination numbers. No formation energy or thermal conductivity was compared.", "properties": {"density": {"bar": "met", "least_change_taken_as_resolved": "12%"}, "Young's modulus": {"bar": "missed, with an error in a change of 21% (23% among films), against a bar of 11% and 64% for predicting no change", "least_change_taken_as_resolved": "26%"}, "refractive index": {"bar": "missed, with an error in a change of 4.1% among films, against a bar of 3.5% and 19% for predicting no change", "least_change_taken_as_resolved": "7%"}, "dielectric constant κ": {"bar": "missed, with an error in a change of 37% (45% among films), against a bar of 15% and 90% for predicting no change", "least_change_taken_as_resolved": "57%"}, "Tauc gap": {"bar": "missed, with an error in a change of 23%, against a bar of 9% and 39% for predicting no change", "least_change_taken_as_resolved": "26%"}, "mean bond length": {"bar": "missed, with an error in a change of 2.7% among films, against a bar of 2% and 22% for predicting no change", "least_change_taken_as_resolved": "4%"}, "mean coordination number": {"bar": "missed, with an error in a change of 13% (15% among films), against a bar of 10% and 69% for predicting no change", "least_change_taken_as_resolved": "17%"}}}, "atoms_in_the_cell": {"B": 20, "O": 64, "Si": 17}, "density_g_per_cm3": 1.904, "youngs_modulus_gpa": 35.787, "mean_coordination": 3.432, "mean_bond_length_angstrom": 1.503, "formation_energy_ev_per_atom": -2.722, "static_dielectric_constant": 3.343, "refractive_index": 1.432, "tauc_gap_ev": 8.318, "bulk_modulus_gpa": 25.749, "shear_modulus_gpa": 14.107, "electronic_dielectric_constant": 2.029, "hse06_gap_between_levels_at_gamma_ev": 7.419, "failures": [], "structure_from_the_learned_potential": {"cubic_cell_side_angstrom": 11.349, "positions_angstrom": {"B": [[8.984, 9.172, 3.748], [2.183, 6.497, 0.011], [5.975, 5.384, 2.507], [7.141, 2.393, 4.055], [5.864, 5.262, 8.157], [0.895, 3.44, 7.394], [7.009, 6.493, 11.348], [0.267, 8.187, 11.083], [7.322, 4.268, 0.814], [8.862, 6.05, 5.693], [4.363, 10.269, 10.259], [4.922, 2.438, 3.333], [8.277, 2.44, 1.981], [8.903, 0.072, 7.426], [0.547, 6.889, 6.849], [2.095, 9.67, 10.873], [6.429, 2.938, 7.731], [3.73, 3.212, 10.314], [5.395, 0.182, 2.27], [10.531, 7.215, 4.009]], "O": [[8.614, 10.934, 6.208], [4.416, 4.393, 10.448], [2.008, 2.708, 7.711], [4.333, 2.118, 9.788], [8.669, 1.131, 1.947], [10.252, 1.248, 4.862], [0.176, 4.362, 10.991], [2.906, 7.047, 4.236], [7.998, 11.266, 8.426], [7.605, 5.256, 11.288], [5.166, 11.015, 9.446], [7.561, 1.275, 4.685], [7.028, 6.112, 3.019], [5.546, 4.005, 7.696], [10.108, 0.689, 7.635], [10.149, 8.468, 3.658], [4.214, 10.851, 2.325], [7.163, 5.636, 8.365], [7.619, 0.263, 11.07], [0.849, 9.275, 10.491], [10.29, 8.044, 11.317], [4.177, 8.186, 2.193], [10.727, 2.367, 9.573], [9.45, 4.634, 9.262], [2.455, 3.074, 10.781], [0.486, 4.395, 8.292], [9.051, 10.53, 3.745], [7.975, 3.044, 3.179], [1.376, 3.221, 1.813], [4.686, 5.7, 2.829], [7.778, 8.558, 3.833], [6.546, 10.85, 2.026], [9.83, 6.332, 4.774], [8.328, 9.277, 10.046], [5.444, 1.533, 2.424], [1.066, 0.497, 8.834], [4.877, 9.691, 0.045], [9.187, 5.208, 6.705], [1.89, 4.616, 4.018], [5.95, 1.668, 7.802], [3.02, 10.135, 9.973], [1.024, 7.144, 0.172], [2.411, 9.59, 0.864], [1.256, 6.137, 6.042], [3.631, 2.825, 3.291], [8.805, 9.831, 1.213], [8.129, 3.166, 0.838], [10.049, 11.261, 10.102], [7.785, 3.175, 7.741], [1.237, 0.686, 6.218], [7.738, 7.521, 0.494], [7.591, 6.537, 5.563], [0.421, 6.821, 3.597], [1.221, 2.084, 4.069], [6.21, 4.372, 1.63], [3.508, 0.614, 7.692], [4.865, 6.1, 8.577], [2.351, 5.366, 0.767], [11.255, 7.648, 7.558], [5.846, 2.883, 4.254], [0.151, 3.11, 6.29], [3.16, 6.849, 10.463], [5.439, 7.625, 4.461], [5.7, 6.669, 11.027]], "Si": [[10.858, 0.85, 9.076], [2.058, 3.192, 3.282], [3.946, 9.55, 1.384], [1.607, 6.124, 4.43], [1.558, 3.998, 0.42], [7.931, 11.203, 1.267], [8.423, 4.663, 8.025], [8.908, 0.361, 4.826], [4.738, 1.029, 8.666], [8.815, 8.636, 0.096], [0.343, 1.754, 5.37], [4.511, 5.988, 10.159], [4.277, 7.16, 3.43], [8.465, 10.878, 9.904], [1.979, 1.071, 7.609], [10.889, 3.965, 9.555], [6.984, 7.223, 4.223]]}}, "structure_relaxed_by_dft": {"cubic_cell_side_angstrom": 11.442, "positions_angstrom": {"B": [[9.054, 9.234, 3.797], [2.179, 6.589, 11.339], [5.993, 5.373, 2.454], [7.198, 2.419, 4.065], [5.919, 5.299, 8.246], [0.836, 3.429, 7.452], [7.094, 6.521, 11.435], [0.25, 8.301, 11.066], [7.339, 4.249, 0.791], [8.989, 6.127, 5.818], [4.376, 10.414, 10.353], [4.933, 2.447, 3.414], [8.282, 2.413, 1.954], [8.944, 0.158, 7.496], [0.852, 6.792, 7.141], [2.11, 9.774, 10.971], [6.449, 2.972, 7.784], [3.743, 3.293, 10.373], [5.382, 0.163, 2.285], [10.702, 7.407, 4.227]], "O": [[8.688, 11.088, 6.276], [4.45, 4.462, 10.52], [1.96, 2.706, 7.76], [4.317, 2.193, 9.824], [8.677, 1.101, 1.95], [10.348, 1.209, 4.861], [0.167, 4.388, 11.088], [2.995, 7.1, 4.245], [8.039, 11.402, 8.494], [7.675, 5.273, 11.419], [5.17, 11.186, 9.551], [7.651, 1.327, 4.719], [7.073, 6.088, 2.94], [5.583, 4.055, 7.754], [10.133, 0.806, 7.719], [10.282, 8.63, 3.806], [4.218, 10.89, 2.298], [7.226, 5.641, 8.484], [7.658, 0.25, 11.143], [0.848, 9.439, 10.587], [10.371, 8.198, 11.348], [4.286, 8.23, 2.186], [10.859, 2.359, 9.723], [9.499, 4.579, 9.37], [2.467, 3.178, 10.846], [0.424, 4.374, 8.359], [8.982, 10.595, 3.811], [8.0, 3.049, 3.143], [1.485, 3.314, 1.821], [4.714, 5.721, 2.79], [7.915, 8.491, 3.765], [6.547, 10.955, 1.998], [10.059, 6.617, 5.132], [8.37, 9.375, 10.105], [5.404, 1.501, 2.521], [1.022, 0.482, 8.849], [4.905, 9.767, 0.008], [9.249, 5.268, 6.837], [1.888, 4.708, 4.032], [5.944, 1.707, 7.855], [3.02, 10.324, 10.097], [0.986, 7.196, 11.361], [2.459, 9.546, 0.845], [1.435, 6.173, 6.145], [3.65, 2.875, 3.409], [8.816, 9.895, 1.206], [8.116, 3.119, 0.797], [10.096, 11.348, 10.149], [7.813, 3.194, 7.798], [1.233, 0.711, 6.233], [7.845, 7.559, 0.432], [7.7, 6.446, 5.478], [0.473, 6.969, 3.782], [1.194, 2.184, 4.095], [6.208, 4.348, 1.587], [3.497, 0.644, 7.757], [4.934, 6.161, 8.659], [2.319, 5.488, 0.712], [0.337, 7.412, 8.056], [5.902, 2.905, 4.282], [0.098, 3.107, 6.336], [3.235, 6.936, 10.531], [5.553, 7.602, 4.432], [5.776, 6.697, 11.126]], "Si": [[10.921, 0.865, 9.151], [2.086, 3.269, 3.325], [3.998, 9.574, 1.362], [1.687, 6.21, 4.519], [1.573, 4.085, 0.413], [7.944, 11.271, 1.251], [8.482, 4.664, 8.125], [8.964, 0.369, 4.862], [4.728, 1.08, 8.729], [8.875, 8.723, 0.058], [0.324, 1.773, 5.384], [4.577, 6.058, 10.242], [4.357, 7.188, 3.416], [8.504, 10.978, 9.965], [1.956, 1.07, 7.649], [10.964, 3.962, 9.662], [7.091, 7.178, 4.163]]}}, "run_times": ["melt and quench on the learned potential PET-MAD-S 1.6 (with VASP's single points, to correct its pressure), 4 runs (101 atoms): 3,390 to 6,056 s each on 4 vCPUs (Intel Xeon).", "r²SCAN+rVV10 relaxation in VASP, 6 runs (101 atoms): 300 to 883 s each on 16 vCPUs (AMD EPYC, Intel Xeon).", "r²SCAN response to a field in VASP, 4 runs (101 atoms): 978 to 1,781 s each on 16 vCPUs (AMD EPYC).", "r²SCAN response to a field in VASP (again, by damped steps, as the Born charges had missed their sum rule), 3 runs (101 atoms): 947 to 2,632 s each on 16 vCPUs (AMD EPYC, Intel Xeon).", "r²SCAN+rVV10 force constants in VASP, 4 runs (101 atoms): 482 to 692 s each on 16 vCPUs (AMD EPYC).", "r²SCAN+rVV10 elastic constants in VASP, 6 runs (101 atoms): 639 to 1,399 s each on 16 vCPUs (AMD EPYC, Intel Xeon).", "HSE06 levels in VASP, 4 runs (101 atoms): 107 to 154 s each on 16 vCPUs (AMD EPYC, Intel Xeon).", "r²SCAN optical spectrum in VASP, 4 runs (101 atoms): 340 to 765 s each on 16 vCPUs (AMD EPYC, Intel Xeon).", "melt and quench on the learned potential PET-MAD-S 1.6, 2 runs (101 atoms): 5,124 to 10,803 s each on 4 vCPUs (AMD EPYC)."]}